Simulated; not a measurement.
{"fragment": "Al(CH3)2", "formula": "AlC2H6", "covered_by": "F*, 12 in the cell, or 11.9 a nm²", "face": "RhAl(110)", "about": "Part of a network of reactions for the thermal atomic layer deposition of RhAl on itself. The slab was cut from the crystal at rev-vdW-DF2's lattice (a = 2.990 Å), and is 6.4 Å thick, with its lowest 50% of atoms held and Al and Rh outermost. In rev-vdW-DF2 it had the lowest surface energy of 8 endings of 5 low-index faces that aren't polar, each in its smallest cell, at chemical potentials midway between those of the film's equilibria with its two neighbouring solids. In rev-vdW-DF2's tests of this slab with Cl, CO and an adatom, a finer k-mesh than the energies' moved an energy of adsorption by up to 0.04 eV (2.3%), a wider cell (where the site was the same) by 0.009 eV (0.5%), and more held layers by 0.06 eV (3.7%), where the percentages are of those energies' mean size.", "method": "Plane-wave PAW DFT in our DFT code. rev-vdW-DF2 made the structures and vibrations, from starts that learned potentials proposed, and r²SCAN+rVV10, optB88-vdW and RPBE are single points on those structures. optB88-vdW is close kin to rev-vdW-DF2, so their agreement shows little. RPBE has no dispersion, so it binds large fragments too weakly, to the slab and to each other. A star marks what is adsorbed. Energies are electronic, with no zero-point energy unless they say so. PET-MAD ran with D3 dispersion. The slab is Al32Rh32, with its lowest 32 atoms held, in a cell of 1.01 nm² by 25 Å, with a dipole correction. Its k-mesh is 2×2 shifted for structures and 3×3 for energies, which are extrapolated from a Gaussian smearing of 0.2 eV. Each energy had a search for lower electronic states. rev-vdW-DF2's also tested for a magnet, and the other methods have spin only where it found one. In a bond or a structure the slab's atoms are marked (s) and the layer's (l), and z is from the slab's highest atom under the layer alone. Atoms count as bonded within 1.22 times the sum of their covalent radii plus 0.1 Å, and hollows of different stacking aren't told apart. Wavenumbers are with the slab held still, so by the reduced mass the stretch of a bond to one of its atoms is too low, by up to about half where that atom is much the lighter. The layer is held still too, so the stretch of a heavy atom's bond to one of its light atoms can be several times too low. The layer's copies are spectators, and whatever the equation names is added to them. Every structure has that same count, which stay whole on the slab but are arranged anew, and its energy is taken against the layer alone, as its own search arranged it, which needn't be the lowest way. What is added can squeeze the spectators into the rest of a small cell, which can cost more than on a wide face at this coverage. Only a metal atom that is added, bare or in a complex, may bond to spectators, and not if one of its ligands is their like. Any other bond to one counts as another species, and so as another step. Whether such a layer would form, or last at a process's temperature, isn't tested here.", "the_layer_alone_in_rev-vdW-DF2": {"copies_by_their_bonds": {"F to 2 Al": 6, "F to 1 Al and 1 Rh": 4, "F to 1 Al": 2}, "it_rebuilds_the_face": "It moves atoms of the slab by up to about 1.8 Å."}, "known_errors": ["Against 9 binding energies of H, O and small molecules on Ru, Rh and Ir, derived from measurements, the mean absolute error was 0.33 eV (29% of the mean size) in rev-vdW-DF2, 0.49 (43%) in r²SCAN+rVV10, 0.33 (29%) in optB88-vdW and 0.29 (25%) in RPBE. In rev-vdW-DF2, all of them were too strong. RPBE's error is mostly that of NH₃ and two alkanes, which it binds too weakly or not at all. In rev-vdW-DF2, 7 differences between them of over 0.2 eV (0.61 on average) were 25% off, and 100% had the right sign. So rev-vdW-DF2 missed our pass mark (0.2 eV and 25%, with differences under 50% off and 85% right in sign). Trends between faces are barely tested. No measured case had a halogen, a precursor or a large ligand, or was on Mo or a compound.", "In all 26 whole reactions that were checked against tabulated enthalpies (of metal halides, carbonyls and RuO₄), all four methods put the way from the gaseous precursor to the film too far uphill, by a mean 1.6 to 1.9 eV a molecule (47% to 57% of the mean size). Their spread doesn't show this error, and how it's shared among the steps is unknown.", "That check is of clean faces. Among spectators only two values were checked, water's binding among O on Ru and CO's barrier to burning among O on Rh (with 0.44 of a layer, against the measured 0.5), and the mean absolute error was 0.18 eV (20% of the mean size) in rev-vdW-DF2, 0.33 (37%) in r²SCAN+rVV10, 0.18 (21%) in optB88-vdW and 0.27 (30%) in RPBE. These are too few for a pass.", "A lower arrangement may exist. A fragment that is no step's reactant has seldom had such a start.", "Of 161 random states and tops on covered faces, a search twice as long from another seed found one lower by over 0.1 eV for 29 (18%), by 1.12 eV at most, and only a higher one for 25. It found one for 1 of the 2 that had none.", "In 14 random cases with no spin in the narrower cells, VASP's r²SCAN+rVV10 gave the saddles' heights over their two ends within 0.008 eV of this program's on average (1.0% of their mean size), and 0.04 eV at worst."], "search": "The learned potential PET-MAD relaxed 128 starts, and then 144 changes to the lowest. Some were set aside, as one of the slab's atoms left its site (22 starts); it broke up (2 starts). Another learned potential relaxed the lowest again. DFT relaxed 4 of the proposed structures.", "reaction": "Al(solid) + 2 CH4(g) → Al(CH3)2* + H2(g)", "its_energy_eV": {"covered": {"rev-vdW-DF2": -1.44, "r²SCAN+rVV10": -1.46, "optB88-vdW": -1.7, "RPBE": -0.75, "range": "0.95 eV, 71% of their mean size (0.26 eV without RPBE)", "signs": "agree"}, "clean": {"rev-vdW-DF2": -0.13, "r²SCAN+rVV10": -0.23, "optB88-vdW": -0.2, "RPBE": 0.62}}, "rise_from_the_clean_face_eV": {"rev-vdW-DF2": -1.32, "r²SCAN+rVV10": -1.24, "optB88-vdW": -1.5, "RPBE": -1.37, "range": "0.26 eV, 19% of their mean size (0.26 eV without RPBE)", "signs": "agree"}, "in_rev-vdW-DF2": {"bonded": "no bond to the slab; Al to a spectator's F (×2)", "bonded_on_the_clean_face": "Al to 2 Al and 2 Rh; C to 1 Rh", "bonds_to_the_slab_Å": "none, and the nearest contact is 3.38 Å", "own_bonds_Å": {"Al1–C2": 1.95, "C2–H3": 1.1, "C2–H4": 1.1, "C2–H5": 1.1, "Al1–C6": 1.94, "C6–H7": 1.1, "C6–H8": 1.1, "C6–H9": 1.1}, "bader_charge_e": 0.95, "bader_charges_e": {"Al1": 2.38, "C2": -0.74, "H3": 0.01, "H4": 0.0, "H5": 0.01, "C6": -0.74, "H7": 0.02, "H8": 0.0, "H9": -0.0}, "work_function_eV": {"the_layer_alone": 6.84, "with_it": 6.23}, "wavenumbers_cm-1": "34 86 100 115 127 149 171 285 304 574 602 608 690 713 717 1202 1203 1402 1403 1405 1408 2934 2935 2998 2999 3012 3016", "to_the_nearest_spectators_Å": ["Al1–F(l) 1.85", "Al1–F(l) 1.86", "H5–F(l) 2.62"], "structure_Å": "Al1 0.00 0.00 1.94; C2 1.50 -0.93 2.75; H3 2.44 -0.35 2.66; H4 1.33 -1.10 3.82; H5 1.69 -1.91 2.28; C6 -1.32 1.17 2.76; H7 -2.20 0.63 3.14; H8 -0.87 1.71 3.61; H9 -1.69 1.93 2.05; F(l) 0.61 0.90 0.45; F(l) -0.85 -1.20 0.80; F(l) 2.69 -2.10 -0.14"}, "notes": ["Al(CH3)2* is bound differently on the clean face (Al to 2 Al and 2 Rh; C to 1 Rh), so the two faces' values are of unlike states."], "doubts": ["Some of these results are doubtful; see the notes after them."], "notes_on_the_results": {"doubts": ["Al(CH3)2*, with the layer, moves an atom of the slab by about 2.33 Å, so it doesn't simply lie on the face as that was cut.", "In rev-vdW-DF2 1 of 4 starts of Al(CH3)2* didn't stay as they were. The lowest of those moved an atom of the surface by 2.9 Å, 0.19 eV below the given state, which may be short-lived."]}, "run_times": ["a search for a fragment's layers with the learned potential PET-MAD (84 atoms): 1,673 s on 16 vCPUs (AMD EPYC).", "anneals by molecular dynamics, and relaxations with a learned potential, and not DFT (76 atoms): 103 s on one shared H100.", "relaxations with a learned potential, and not DFT, 2 runs (76 to 85 atoms): 1 s each on one shared H100.", "rev-vdW-DF2 relaxation of a slab in our DFT code, 9 runs (76 to 85 atoms): 71 to 376 s each on 16 vCPUs (AMD EPYC, Intel Xeon).", "rev-vdW-DF2 single point on a slab in our DFT code, with a search for lower electronic states, 6 runs (76 to 85 atoms): 18 to 624 s each on 16 vCPUs (AMD EPYC, Intel Xeon).", "a search for a fragment's poses with the learned potential PET-MAD (73 atoms): 666 s on 16 vCPUs (Intel Xeon).", "a search for a fragment's poses among spectators with the learned potential PET-MAD (85 atoms): 1,000 s on 16 vCPUs (Intel Xeon).", "r²SCAN+rVV10 single point on a slab in our DFT code, with a search for lower electronic states, 3 runs (76 to 85 atoms): 99 to 219 s each on 16 vCPUs (AMD EPYC, Intel Xeon).", "optB88-vdW single point on a slab in our DFT code, with a search for lower electronic states, 3 runs (76 to 85 atoms): 35 to 44 s each on 16 vCPUs (AMD EPYC).", "RPBE single point on a slab in our DFT code, with a search for lower electronic states, 3 runs (76 to 85 atoms): 34 to 68 s each on 16 vCPUs (AMD EPYC, Intel Xeon).", "rev-vdW-DF2 force constants of an adsorbate by finite differences in our DFT code, 2 runs (85 atoms): 327 to 552 s each on 16 vCPUs (AMD EPYC, Intel Xeon)."]}